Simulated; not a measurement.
{"formula": "Cr2ZrTaO8", "space_group": "Cmmm", "property": "band gap", "method": {"name": "HSE06, without phonons or spin–orbit coupling", "program": "The DFT code, with its own PAW data", "known_error": "In our tests on 44 magnetic insulators of 3d metals, HSE06 missed the measured gap, mostly an edge of absorption, by 0.7 eV on average, and was usually too wide."}, "notes": ["HSE06 can hold up moments and open a false gap in a compound that is really a metal, as many with one d electron or a mixed valence are.", "HSE06 with spin–orbit coupling isn't set up here for magnets.", "Spin–orbit coupling, which is left out, may change this gap.", "The remaining notes are on the crystal's structure and ground state.", "r²SCAN+U can choose the wrong magnetic order, or give one to a crystal that really has none."], "caution": "The crystal's structure or ground state is in some doubt; see the notes after the results.", "structure": {"cell": {"a": 6.554, "b": 6.544, "c": 6.169}, "sites": [["Cr", "4k", 0, 0, 0.2503], ["Zr", "2b", 0.5, 0, 0], ["Ta", "2c", 0.5, 0, 0.5], ["O", "4g", 0.1835, 0, 0], ["O", "4h", 0.1935, 0, 0.5], ["O", "8n", 0, 0.2989, 0.2623]], "relaxed_in": "r²SCAN+U (U = 1 eV on Cr)", "starting_structure": "a calculated one from the Alexandria database"}, "values": {"band_gap_eV": 0.28, "gap_type": null, "least_direct_gap_eV": null, "band_gap_with_spin_orbit_eV": null, "sizes_of_the_largest_moments_within_atomic_spheres_μB": {"Cr": 2.51, "O": 0.17}}, "ground_state": {"method": "r²SCAN+U", "program": "dft", "energy_above_hull_meV_per_atom": 71, "band_gap_eV": 0.0, "band_gap_with_spin_orbit_eV": 0.0, "magnetic_order": "ferromagnetic"}, "notes_on_the_results": {"notes": ["By itself the majority spin has a gap of 0.28 eV, and the minority spin one of 3.97.", "The band edges were sought over the whole zone, but the least direct gap wasn't.", "HSE06's state is the lowest that the DFT code found in a search among other orbitals, spin states and valences, in the ground state's cell and magnetic order.", "It lies 3.0 meV per atom below the state that HSE06 reaches without a search, which has no gap.", "Atoms of Cr whose moments are alike in size in r²SCAN+U, at about 2.22 μB, have from 2.13 to 2.51 μB in it.", "Its electrons have less symmetry than the structure, which wasn't relaxed in that state.", "A distortion would probably widen the gap.", "The search can miss a lower state, and doesn't try orders of the charges or orbitals that need a larger cell.", "The gap is from a k-mesh of 108 points, and changes by under 1% on one of 256.", "The remaining notes are on the crystal's structure and ground state.", "The ground state's Fermi level lies about 0.6 eV below a gap of about 1.0 eV, with 1 hole between them for every 12 atoms.", "The crystal comes out as a metal with its U, which suits insulators: a U favours moments, and an order of charges or orbitals that would open a gap can be missed."]}, "run_times": {"this_property": ["HSE06 single point (12 atoms, 108 k-points, spin-polarised): 63 s on 16 vCPUs (Intel Xeon).", "HSE06 search for a lower state of the electrons (12 atoms, 108 k-points, spin-polarised): 12 min on 16 vCPUs (Intel Xeon).", "HSE06 single point with a search for the band edges (12 atoms, 108 k-points, spin-polarised): 53 s on 16 vCPUs (Intel Xeon).", "HSE06 single point with a search for the band edges, on a denser k-mesh (12 atoms, 256 k-points, spin-polarised): 4.6 min on 16 vCPUs (Intel Xeon).", "Together these used 4.8 vCPU-hours."]}}